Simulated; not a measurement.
{"formula": "Ni8PtSi4B2", "space_group": "I-42m", "property": "plasma frequency and Fermi velocity", "method": {"name": "r²SCAN", "program": "The DFT code and BoltzTraP2 26.3.1", "known_error": "In our tests on 28 metals, its plasma frequencies missed the measured ones by 13% in the median and were mostly too high, most of all in the magnets Fe and FeSn, at 1.7 and 2.6 times the measured."}, "notes": ["BoltzTraP2 interpolated the bands from 134 irreducible k-points. The sums over the Fermi surface are at 300 K, without spin–orbit coupling. The plasma frequency is Drude's, unscreened. All electrons are taken to have one mean free path λ, which isn't calculated. Correlations that make electrons heavier are left out."], "values": {"plasma_frequency_eV": 2.81, "rms_fermi_velocity_1e5_m_per_s": 3.06, "resistivity_times_mean_free_path_1e-16_ohm_m2": 20.7, "lowest_plasma_frequency_eV": 1.78, "highest_plasma_frequency_eV": 4.16, "resistivity_times_mean_free_path_along_best_axis_1e-16_ohm_m2": 9.7, "resistivity_times_mean_free_path_along_worst_axis_1e-16_ohm_m2": 48.2}, "structure": {"cell": {"a": 8.67, "c": 4.189}, "sites": [["Ni", "16j", 0.0775, 0.2988, 0.251], ["Pt", "2a", 0, 0, 0], ["Si", "8i", 0.1629, 0.1629, 0.7039], ["B", "4c", 0, 0.5, 0]], "relaxed_in": "r²SCAN", "starting_structure": "a calculated one, made by putting other elements into a structure from the Materials Project or the Crystallography Open Database and relaxing it with the learned potential PET-OMat"}, "ground_state": {"method": "r²SCAN", "program": "dft", "energy_above_hull_meV_per_atom": 0, "magnetic_order": "none"}, "notes_on_the_results": {"notes": ["The plasma frequency is 1.78 eV in the ab plane and 4.16 along c, with a root mean square of 2.81. On their own k-mesh, these sums have 0.34 states per eV and atom at the Fermi level.", "The resistivity times λ is 48.2 × 10⁻¹⁶ Ω m² in the ab plane and 9.70 along c, with a harmonic mean of 20.7."]}, "run_times": {"this_property": ["r²SCAN single point with band energies, 3 runs (15 atoms, 320 k-points): from 9 s (bands at 78 k-points) to 34 s (bands at 320 k-points) on 16 vCPUs (AMD EPYC), summing to 59 s.", "BoltzTraP2, band interpolation and Boltzmann transport, 2 runs (15 atoms, 7 bands): 3 s (78 irreducible k-points) and 3 s (134 irreducible k-points) on 4 vCPUs (AMD EPYC).", "Together these used 16 vCPU-minutes."]}}